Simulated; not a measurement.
{"formula": "Al2TiBr8", "space_group": "Pnnm", "property": "lattice thermal conductivity", "of": {"temperature_K": 300}, "method": {"name": "the phonons' Boltzmann equation with three-phonon, four-phonon and isotope scattering but none by spins, and wave-like tunnelling between branches, on forces from r²SCAN+U+rVV10", "program": "The DFT code, phono3py 4.13 and FourPhonon 1.3, with our own scripts for the force constants", "known_error": "In our test of r²SCAN+rVV10 near 300 K on 14 crystals of layers or chains, and none of molecules, it was typically a factor of 1.4 from the measured value, and mostly too high. None of those was a metal or a magnet, or held hydrogen."}, "notes": ["The conductivity is a mean over directions, for the perfect lattice as it is at 0 K, whether or not that survives to this temperature.", "The force constants were fitted to the forces in 32 randomly displaced supercells, with Born charges found by perturbation theory with PBEsol+U, on the crystal as relaxed in that, with a U of 4 eV on Ti.", "Across weak bonds the value is the least sure: in three layered crystals, other random supercells moved it by 11 to 24%, and the ratio of the best direction to the worst by up to 37%.", "The strongest bonds set the cubic forces' share, which says little of a loosely held atom.", "The carriers' medians are weighted by the heat that each mode carries, and that of the free path needn't be the product of the other two. These medians follow whichever modes still carry the heat, so more scattering can raise them.", "The carriers' speed along a direction is only its part that way, and the figures that name no direction are of the mean.", "Branches are counted from the lowest at each wavevector.", "The phonons' mesh has 315 wavevectors, and a listed mode's share of the heat is that of all its equivalent wavevectors together. The modes nearest Γ also stand for the longer waves that the mesh misses, so their shares, and those of the lowest frequencies, depend on the mesh. The four-phonon rates are sampled at random, so the lifetime and share of a mode that is scattered mostly that way can be far off.", "Tunnelling between branches is in the conductivity, and is left out of the shares of the heat and of the medians.", "An element's sites are numbered in the order in which the structure lists them.", "The heat capacity and the diffusivity too are the vibrations' alone.", "Wavevectors q are in the reciprocal axes of the conventional cell.", "The remaining notes are on the crystal's structure and ground state.", "In our tests on five chlorides and bromides, the gap in r²SCAN with a U was up to 1.5 eV too narrow.", "r²SCAN+U+rVV10 can choose the wrong magnetic order, or give one to a crystal that really has none."], "structure": {"cell": {"a": 6.307, "b": 13.264, "c": 8.048}, "sites": [["Al", "4g", 0.3974, 0.1786, 0], ["Ti", "2a", 0, 0, 0], ["Br", "4g", 0.2323, 0.8247, 0], ["Br", "4g", 0.2803, 0.3398, 0], ["Br", "8h", 0.2376, 0.5874, 0.2747]], "relaxed_in": "r²SCAN+U+rVV10 (U = 1.4 eV on Ti)", "starting_structure": "a measured one from the Crystallography Open Database"}, "values": {"conductivity_W_per_m_K": 0.65, "conductivity_by_axis_W_per_m_K": {"a": 1.2, "b": 0.48, "c": 0.25}, "isotopically_pure_conductivity_W_per_m_K": 0.65, "conductivity_in_100_nm_grains_W_per_m_K": 0.57, "conductivity_by_axis_within_one_100_nm_grain_W_per_m_K": {"a": 1.1, "b": 0.42, "c": 0.22}, "frequency_below_which_heat_is_carried_in_100_nm_grains_cm-1": {"50%": 30, "90%": 114}, "percent_of_heat_by_the_lowest_three_branches_in_100_nm_grains": 52, "lattice_thermal_diffusivity_mm2_per_s": 0.52, "isochoric_heat_capacity_MJ_per_m3_K": 1.26, "heat_carriers": {"median_free_path_nm": 8.5, "median_speed_km_per_s": 1.3, "median_lifetime_ps": 5.5, "percent_of_heat_capacity_that_carries_half_the_heat": 1.8}, "heat_carriers_along_the_best_direction": {"median_speed_km_per_s": 1.2, "median_lifetime_ps": 5.0, "percent_of_heat_capacity_that_carries_half_the_heat": 1.7}, "heat_carriers_along_the_worst_direction": {"median_speed_km_per_s": 0.85, "median_lifetime_ps": 7.4, "percent_of_heat_capacity_that_carries_half_the_heat": 0.48}, "frequency_below_which_heat_is_carried_cm-1": {"50%": 27, "90%": 96}, "percent_of_heat_by_frequency_cm-1": {"0 to 25": 46, "25 to 50": 33, "50 to 75": 7, "75 to 100": 5, "100 to 125": 2, "125 to 150": 3, "150 to 175": 0, "175 to 200": 0, "200 to 225": 0, "over 225": 5}, "percent_of_heat_by_branch": {"1": 16, "2": 19, "3": 22, "4": 7, "5": 7, "6": 3, "7 to 66": 26}, "modes_that_carry_the_most_heat": [{"branch": 3, "at": "q = (1/9, 0, 0)", "equivalent_wavevectors": 2, "frequency_cm-1": 19, "speed_km_per_s": 3.2, "lifetime_ps": 25, "percent_of_heat": 3.7}, {"branch": 3, "at": "q = (1/9, 0, 1/7)", "equivalent_wavevectors": 4, "frequency_cm-1": 21, "speed_km_per_s": 3.0, "lifetime_ps": 14, "percent_of_heat": 2.8}, {"branch": 3, "at": "q = (1/9, 1/5, 1/7)", "equivalent_wavevectors": 8, "frequency_cm-1": 24, "speed_km_per_s": 2.6, "lifetime_ps": 9.4, "percent_of_heat": 2.7}, {"branch": 3, "at": "q = (1/9, 1/5, 0)", "equivalent_wavevectors": 4, "frequency_cm-1": 22, "speed_km_per_s": 3.0, "lifetime_ps": 13, "percent_of_heat": 2.7}, {"branch": 3, "at": "q = (0, 1/5, 0)", "equivalent_wavevectors": 2, "frequency_cm-1": 11, "speed_km_per_s": 2.1, "lifetime_ps": 29, "percent_of_heat": 1.5}, {"branch": 2, "at": "q = (1/9, 1/5, 1/7)", "equivalent_wavevectors": 8, "frequency_cm-1": 16, "speed_km_per_s": 1.6, "lifetime_ps": 13, "percent_of_heat": 1.4}, {"branch": 2, "at": "q = (1/9, 1/5, 0)", "equivalent_wavevectors": 4, "frequency_cm-1": 13, "speed_km_per_s": 1.6, "lifetime_ps": 22, "percent_of_heat": 1.4}, {"branch": 2, "at": "q = (1/9, 0, 0)", "equivalent_wavevectors": 2, "frequency_cm-1": 10, "speed_km_per_s": 1.7, "lifetime_ps": 35, "percent_of_heat": 1.3}], "heat_capacity_weighted_anharmonic_linewidth_percent_of_frequency": 3.2, "that_linewidth_without_four_phonon_scattering_percent": 2.1, "cubic_forces_at_classical_thermal_displacements_percent_of_harmonic": 21, "four_phonon_percent_of_heat_carrying_phonons_scattering": 17, "tunnelling_percent_of_conductivity": 15}, "ground_state": {"method": "r²SCAN+U+rVV10", "program": "dft", "energy_above_hull_meV_per_atom": 0, "magnetic_order": "antiferromagnetic"}, "notes_on_the_results": {"notes": ["The forces are those of the antiferromagnetic state that was calculated, at 0 K. Its spins or orbitals then have less symmetry than the crystal, so the fit averages the force constants over their domains, and misses the harmonic forces by 0.5%. Heat that the spins carry is left out, and so is their scattering of phonons. That scattering would lower the lattice's part, above all where the spins are disordered. In our test at 300 K, MnF₂, MnO and MnTe, and NiO and Fe₂O₃ with a U, came out at 0.7 to 1.4 times their measured conductivities, but Cr₂O₃ at 3.4 times.", "The conductivity would be 21% higher without four-phonon scattering, and 1% lower in the relaxation-time approximation.", "Our own correction for the longest sound waves, which phono3py's mesh samples poorly, gives 9% of the conductivity.", "The grains' walls are taken to scatter every phonon. The conductivity in grains includes 0.10 W/(m K) of tunnelling, which was calculated again with the walls' scattering added to the modes' widths. The values by axis within one grain include tunnelling.", "Tunnelling isn't calculated again for the mean values without four-phonon scattering and with one isotope of each element, but is held at 0.10 W/(m K).", "By the fitted force constants, the lowest optical mode at Γ is 27 cm⁻¹, moving the atoms mostly along c, with 93% of its kinetic energy on Br (37% on Br2 and 30% on Br1); and the lowest mode of the waves that double the cell, at q = (0, 1/2, 1/2), is 15 cm⁻¹, with 85% of its kinetic energy on Br (48% on Br3 and 19% on Br1). Under 40 cm⁻¹ the fit can be off by tens of cm⁻¹, and can hide a weak instability. A mode can be low because its atoms are heavy, so these shares needn't show which atom is held most loosely.", "A separate calculation of its harmonic spectrum, by frozen waves, found no imaginary mode at its own wavevectors.", "The remaining notes are on the crystal's structure and ground state.", "The crystal's relaxation began in space group Pnn2 with 22 atoms in the primitive cell, and ended within 0.03 Å of the higher symmetry of space group Pnnm."]}, "run_times": {"this_property": ["Drawing of randomly displaced supercells: 2 s on 4 vCPUs (AMD EPYC).", "r²SCAN+U+rVV10 single point, 36 runs (spin-polarised): from 74 s (132 atoms, 1 k-point) to 6.2 min (220 atoms, 2 k-points) on 16 vCPUs (AMD EPYC), summing to 97 min.", "PBEsol+U single point, 2 runs (44 atoms, 8 k-points, spin-polarised): 20 to 23 s each on 16 vCPUs (AMD EPYC).", "PBEsol+U search for the lowest filling of the orbitals (44 atoms, 4 k-points, spin-polarised, light settings): 1.9 min on 16 vCPUs (AMD EPYC).", "PBEsol+U relaxation, 3 runs (44 atoms, spin-polarised): from 9 s (8 k-points, 2 steps) to 84 s (8 k-points, 10 steps) on 16 vCPUs (AMD EPYC), summing to 2.1 min.", "PBEsol+U single point with band energies, 2 runs (44 atoms, 36 k-points, spin-polarised): 31 s (bands at 10 k-points) and 69 s (bands at 33 k-points) on 16 vCPUs (AMD EPYC).", "PBEsol+U DFPT permittivity and Born charges with their ground state (44 atoms, 8 k-points, further k-points of its own for the field's response, spin-polarised): 2.9 min on 16 vCPUs (AMD EPYC).", "phono3py and FourPhonon, phonon Boltzmann transport with three-phonon scattering and randomly sampled four-phonon processes, after a fit of force constants to given forces (22 atoms, 315 three-phonon q-points): 3.2 min on 16 vCPUs (Intel Xeon).", "Together these used 29 vCPU-hours."]}}